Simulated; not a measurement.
{"series": "The resistance of grain boundaries in Mo (bcc): symmetric tilt about [-111]", "what_changes": "the tilt angle, which is 0° on (110). A member keeps its usual name, which may be another description of the same boundary.", "about": "These values are gathered from the members' own records, and the series may have further members that aren't given here. A pair of members is compared in the methods that have both. The methods disagree on it if two put it in opposite orders, each by more than any stated margin, and it's otherwise too close to tell if one is within that margin. Signs are counted likewise. A percentage is null where the mean size is within the margin. Agreement between methods doesn't show that they're right.", "quantities": [{"quantity": "the specific resistance at 300 K, in fΩ m²", "methods_and_checks": ["Landauer transmission from plane-wave DFT, in r²SCAN, PBEsol and LAK (the meta-GGA of Lebeda, Aschebrock and Kümmel), across one flat, ordered boundary that r²SCAN relaxed from potentials' proposals. The resistance leaves out the perfect crystals' ballistic one. This method missed its lab check. As a share of what measured polycrystals show for each boundary crossed, which is itself uncertain by up to twofold, the median resistance of clean coincidence boundaries was about 90% in Al, 20% in Cu and 20% in Ni. Against less certain measurements it was about 50% in Au and 80% in Mo. Aluminium's coherent twin resisted 9 times as much as in its one measurement, in each of two programs. Earlier studies by this method missed too, as real boundaries in bulk metals resisted more than the calculated ones."], "members": [{"member": "Σ73 (981)[-111] symmetric tilt boundary, at 11.6°", "r²SCAN": 0.5, "PBEsol": 0.476, "LAK": 0.53}, {"member": "Σ57 (871)[-111] symmetric tilt boundary, at 13.2°", "r²SCAN": 0.575, "PBEsol": 0.547, "LAK": 0.61}, {"member": "Σ43 (761)[-111] symmetric tilt boundary, at 15.2°", "note": "In LAK: the program didn't reach its target for the k-points.", "r²SCAN": 0.622, "PBEsol": 0.596, "LAK": 0.653}, {"member": "Σ31 (651)[-111] symmetric tilt boundary, at 17.9°", "note": "In the transmission's longer slab r²SCAN leaves a force of 0.12 eV/Å on a relaxed atom.", "r²SCAN": 0.628, "PBEsol": 0.605, "LAK": 0.656}, {"member": "Σ21 (541)[-111] symmetric tilt boundary, at 21.8°", "note": "In the transmission's longer slab r²SCAN leaves a force of 0.12 eV/Å on a relaxed atom.", "r²SCAN": 0.731, "PBEsol": 0.695, "LAK": 0.774}, {"member": "Σ67 (972)[-111] symmetric tilt boundary, at 24.4°", "note": "In the transmission's longer slab r²SCAN leaves a force of 0.12 eV/Å on a relaxed atom.", "r²SCAN": 0.768, "PBEsol": 0.731, "LAK": 0.811}, {"member": "Σ13 (431)[-111] symmetric tilt boundary, at 27.8°", "note": "In the transmission's longer slab r²SCAN leaves a force of 0.11 eV/Å on a relaxed atom.", "r²SCAN": 0.805, "PBEsol": 0.766, "LAK": 0.855}, {"member": "Σ39 (752)[-111] symmetric tilt boundary, at 32.2°", "r²SCAN": 0.8, "PBEsol": 0.766, "LAK": 0.842}, {"member": "Σ79 (10 7 3)[-111] symmetric tilt boundary, at 34.0°", "note": "In the transmission's longer slab r²SCAN leaves a force of 0.11 eV/Å on a relaxed atom.", "r²SCAN": 0.78, "PBEsol": 0.752, "LAK": 0.819}, {"member": "Σ7 (321)[-111] symmetric tilt boundary, at 38.2°", "note": "In the transmission's longer slab r²SCAN leaves a force of 0.11 eV/Å on a relaxed atom.", "r²SCAN": 0.762, "PBEsol": 0.732, "LAK": 0.798}, {"member": "Σ49 (853)[-111] symmetric tilt boundary, at 43.6°", "note": "In the transmission's longer slab r²SCAN leaves a force of 0.11 eV/Å on a relaxed atom.", "r²SCAN": 0.832, "PBEsol": 0.804, "LAK": 0.868}, {"member": "Σ19 (532)[-111] symmetric tilt boundary, at 46.8°", "note": "In the transmission's longer slab r²SCAN leaves a force of 0.10 eV/Å on a relaxed atom.", "r²SCAN": 0.766, "PBEsol": 0.744, "LAK": 0.794}, {"member": "Σ37 (743)[-111] symmetric tilt boundary, at 50.6°", "note": "In the transmission's longer slab r²SCAN leaves a force of 0.11 eV/Å on a relaxed atom.", "r²SCAN": 0.74, "PBEsol": 0.717, "LAK": 0.773}, {"member": "Σ61 (954)[-111] symmetric tilt boundary, at 52.7°", "note": "In the transmission's longer slab r²SCAN leaves a force of 0.11 eV/Å on a relaxed atom.", "r²SCAN": 0.715, "PBEsol": 0.693, "LAK": 0.75}, {"member": "Σ3 (112)[1-10] symmetric tilt boundary, at 60°", "note": "In the transmission's longer slab r²SCAN leaves a force of 0.11 eV/Å on a relaxed atom.", "r²SCAN": 0.653, "PBEsol": 0.641, "LAK": 0.667}], "agreement": {"margin": 0.02, "all methods": {"on_each_member's_sign": {"agree": 15, "disagree": 0}, "on_each_pair's_order": {"agree": 87, "disagree": 0, "too_close_to_tell": 18}}, "PBEsol against r²SCAN": {"on_each_member's_sign": {"agree": 15, "disagree": 0}, "on_each_pair's_order": {"agree": 91, "disagree": 0, "too_close_to_tell": 14}, "mean_difference": -0.0275, "mean_absolute_difference_as_percent_of_the_mean_size": 3.9, "mean_absolute_difference_in_changes_between_members_as_percent_of_their_mean_size": 7.5}, "LAK against r²SCAN": {"on_each_member's_sign": {"agree": 15, "disagree": 0}, "on_each_pair's_order": {"agree": 90, "disagree": 0, "too_close_to_tell": 15}, "mean_difference": 0.0349, "mean_absolute_difference_as_percent_of_the_mean_size": 4.9, "mean_absolute_difference_in_changes_between_members_as_percent_of_their_mean_size": 8.7}}}]}